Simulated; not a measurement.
{"formula": "Ca2Ti3O8", "space_group": "C2/m", "property": "lattice thermal conductivity", "of": {"temperature_K": 600}, "method": {"name": "the phonons' Boltzmann equation with three-phonon, four-phonon and isotope scattering, and wave-like tunnelling between branches, on forces from r²SCAN", "program": "The DFT code, phono3py 4.13 and FourPhonon 1.3, with our own scripts for the force constants", "known_error": "In our tests near 300 K, some in PBEsol, crystals that were too anharmonic for this method or had imaginary modes came out at 0.3 to 4 times the measured value."}, "notes": ["The crystal is taken as perfectly ordered, and any mixing of its elements on one kind of site, as in a solid solution, would usually lower the conductivity, and greatly if their masses differ widely.", "An element's sites are numbered in the order in which the structure lists them.", "Wavevectors q are in the reciprocal axes of the conventional cell.", "The remaining notes are on the crystal's structure and ground state.", "In a wide-gap oxide of Ti, V, Nb, Ta, Mo or W, the gap in r²SCAN is typically 0 to 15% below the measured edge of absorption, by our tests."], "caution": "Some of these results are doubtful; see the notes after them.", "values": {"conductivity_W_per_m_K": null}, "structure": {"cell": {"a": 11.134, "b": 6.07, "c": 5.05, "beta": 110.51}, "sites": [["Ca", "4i", 0.2747, 0, 0.8382], ["Ti", "2a", 0, 0, 0], ["Ti", "4h", 0, 0.2662, 0.5], ["O", "4i", 0.0994, 0, 0.4054], ["O", "4i", 0.3965, 0, 0.548], ["O", "8j", 0.1037, 0.2201, 0.8933]], "relaxed_in": "r²SCAN", "starting_structure": "a calculated one from the Materials Project"}, "ground_state": {"method": "r²SCAN", "program": "dft", "energy_above_hull_meV_per_atom": 9, "magnetic_order": "none"}, "notes_on_the_results": {"notes": ["The conductivity isn't settled, since at 600 K the calculated widths of its phonons are on average 16.4% of their frequencies, counting none as over 100%, and we trust this perturbation theory only up to 8%. The fitted force constants give no imaginary phonon.", "The solution itself came to 2.06 W/(m K), as a mean over directions. That and the figures below may be far off, and count as no values. In our tests, crystals that were too anharmonic mostly came out at 0.4 to 0.9 times their measured conductivities, but CuI at 4 times. The force constants were fitted to the forces in 108 randomly displaced supercells, with Born charges found by perturbation theory with r²SCAN.", "By direction, the solution came to 1.72 W/(m K) along a, 2.18 along b and 2.39 along c, and its principal values are 1.62, 2.18 and 2.39. The lowest lies along the normal to b and c.", "The heat capacity is 3.11 MJ/(m³ K). In displacements as large as classical thermal motion's, the cubic forces are 20% of the harmonic ones. The strongest bonds set that figure, which says little of a loosely held atom. Over all the modes, most of which carry little heat, the phonons' widths are on average 16.4% of their frequencies. Four-phonon collisions make 30% of the scattering of those that carry the heat.", "Half of the heat is carried by phonons below 68 cm⁻¹, and nine tenths below 298, in a spectrum that reaches 754. Half is carried by free paths of over 5.6 nm, in modes that hold 0.40% of the heat capacity. Half is carried by phonons that are faster than 3.9 km/s, and half by those that live longer than 1.3 ps. These medians follow whichever modes still carry the heat, so more scattering can raise them.", "By frequency, in steps of 50 cm⁻¹ from zero, the shares of the heat are 30, 34, 12, 6, 5, 3, 2, 2 and 1%, with 4% above 450. By branch, counted from the lowest at each wavevector, the first 6 carry 20, 28, 21, 4, 3 and 2%, and the other 33 together 21%.", "These are the 8 modes with the largest shares of the heat on this mesh of 630 wavevectors, each with its number of equivalent wavevectors, its frequency, speed and lifetime, and their joint share: branch 3 at q = (1/5, 0, 0), ×2, 49 cm⁻¹, 7.5 km/s, 8.4 ps, 6.0%; branch 3 at q = (0, 0, 1/9), ×2, 63 cm⁻¹, 8.0 km/s, 3.9 ps, 3.9%; branch 2 at q = (0, 0, 1/9), ×2, 34 cm⁻¹, 4.4 km/s, 10 ps, 3.2%; branch 1 at q = (0, 1/7, 0), ×2, 26 cm⁻¹, 3.3 km/s, 15 ps, 2.9%; branch 3 at q = (1/5, 0, −1/9), ×2, 68 cm⁻¹, 8.2 km/s, 2.8 ps, 2.9%; branch 2 at q = (1/5, 0, 0), ×2, 27 cm⁻¹, 4.1 km/s, 12 ps, 2.7%; branch 2 at q = (1/5, 0, −1/9), ×2, 35 cm⁻¹, 4.4 km/s, 9.1 ps, 2.7%; branch 1 at q = (1/5, 1/7, 0), ×4, 41 cm⁻¹, 4.3 km/s, 4.6 ps, 2.4%. The modes nearest Γ also stand for the longer waves that the mesh misses, so their shares, and those of the lowest frequencies, depend on the mesh. The four-phonon rates are sampled at random, so the lifetime and share of a mode that is scattered mostly that way can be far off.", "It would be 27% higher without four-phonon scattering, the same with one isotope of each element, and the same by relaxation times, which treat every collision as resisting the flow. Tunnelling between modes gives 54% of it, or 1.1 W/(m K), which is left out of the shares of the heat above. Our own correction for the longest sound waves, which phono3py's mesh samples poorly, gives 7% of the conductivity. In grains of 100 nm, whose walls scatter every phonon, it is 1.93 W/(m K), or 94% as much. Of the heat in those grains, tunnelling aside, half is carried below 77 cm⁻¹ and nine tenths below 319, and the lowest three branches carry 65%. With the bulk crystal's tunnelling, the conductivity within such a grain is 1.53 W/(m K) along a, 2.10 along b and 2.24 along c. Tunnelling isn't calculated again for the mean values without four-phonon scattering, with one isotope of each element and in grains, but is held at 1.1 W/(m K).", "By the fitted force constants, the lowest optical mode at Γ is 96 cm⁻¹, moving the atoms mostly along a, with 89% of its kinetic energy on Ti (89% on Ti2); and the lowest mode of the waves that double the cell, at q = (1, 0, 1/2), is 76 cm⁻¹, with 96% of its kinetic energy on Ti (69% on Ti2 and 27% on Ti1).", "At 600 K its phonons are strongly damped. Heat then also shifts their frequencies, which is left out, and can change the value by a third or more.", "A separate calculation of its harmonic spectrum, by frozen waves, found no imaginary mode at its own wavevectors."]}, "run_times": {"this_property": ["Drawing of randomly displaced supercells: 1 s on 4 vCPUs (AMD EPYC).", "r²SCAN single point, 107 runs: from 6 s (39 atoms, 4 k-points) to 64 s (52 atoms, 2×2×2 k-mesh) on 4 vCPUs, summing to 38 min.", "r²SCAN single point, 5 runs: from 8 s (39 atoms, 18 k-points) to 18 s (65 atoms, 12 k-points) on 16 vCPUs, summing to 61 s.", "r²SCAN DFPT permittivity and Born charges with their ground state (13 atoms, 60 k-points, further k-points of its own for the field's response): 29 s on 4 vCPUs (Intel Xeon Platinum 8375C).", "phono3py and FourPhonon, phonon Boltzmann transport with three-phonon scattering and randomly sampled four-phonon processes, after a fit of force constants to given forces (13 atoms, 630 three-phonon q-points): 7.3 min on 16 vCPUs (AMD EPYC).", "Together these used 4.8 vCPU-hours."]}}